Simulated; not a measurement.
{"formula": "Cs2Pt", "space_group": "P6_3/mmc", "property": "lattice thermal conductivity", "of": {"temperature_K": 300}, "method": {"name": "harmonic phonons by finite displacements in r²SCAN", "program": "Our DFT code for the forces and phonopy 4.13 for the interpolation, with our own scripts for the force constants and sums", "known_error": "In our tests of r²SCAN, 11 of 136 crystals with a measured structure had an imaginary mode, and in 7 crystals whose lowest mode was at 20i to 73i cm⁻¹, VASP's lay within 9 cm⁻¹ of it."}, "notes": ["The values leave out spin–orbit coupling.", "The remaining notes are on the crystal's structure and ground state.", "A real form can lie above another if it is made at high pressure or temperature. DFT can also misrank two forms, as r²SCAN puts rutile above anatase, and hcp Co above bcc.", "In an intermetallic compound, boride, carbide or silicide of a transition metal, the gap in r²SCAN can be too wide as well as too narrow.", "With spin–orbit coupling a gap in r²SCAN is usually too narrow, so it needn't be nearer the real one than the gap without."], "caution": "Some of these results are doubtful; see the notes after them.", "structure": {"cell": {"a": 5.776, "c": 7.898}, "sites": [["Cs", "2a", 0, 0, 0], ["Cs", "2c", "1/3", "2/3", 0.25], ["Pt", "2d", "1/3", "2/3", 0.75]], "relaxed_in": "r²SCAN", "starting_structure": "a calculated one from the Materials Project"}, "values": {"conductivity_W_per_m_K": null}, "ground_state": {"method": "r²SCAN", "program": "our DFT code", "energy_above_hull_meV_per_atom": 66, "magnetic_order": "none"}, "notes_on_the_results": {"notes": ["No conductivity was calculated, since the Boltzmann equation needs every phonon to be real.", "There are imaginary modes at 4 of the 8 wavevectors that were calculated. The lowest calculated mode is 26i cm⁻¹ at M. It has 100% of its kinetic energy on Cs. Cs moves furthest. So the crystal would distort at 0 K, unless zero-point motion prevents it. Heat can make such a structure stable, which harmonic phonons can't show.", "The remaining notes are on the crystal's structure and ground state.", "Another structure of this formula, one from our own calculations in space group Pnma, lies 35 meV per atom below the crystal."]}, "run_times": {"this_property": ["Our DFT code, r²SCAN single point, 7 runs (6 atoms, 144 k-points): 12 to 36 s each on 4 vCPUs (AMD EPYC), summing to 3.5 min.", "Our DFT code, r²SCAN single point, 20 runs: from 14 s (12 atoms, 72 k-points) to 62 s (36 atoms, 24 k-points) on 16 vCPUs (AMD EPYC), summing to 10 min.", "Our DFT code, r²SCAN DFPT permittivity and Born charges with their ground state (6 atoms, 100 k-points, further k-points of its own for the field's response): 48 s on 4 vCPUs (AMD EPYC).", "phonopy, phonon spectrum and thermal properties from given force constants (6 atoms): 2 s on 4 vCPUs (AMD EPYC).", "phonopy, phonon density of states from given force constants (6 atoms): 2 s on 4 vCPUs (AMD EPYC).", "Together these used 3.1 vCPU-hours."]}}